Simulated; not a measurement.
{"formula": "LaNi2Sn", "space_group": "Pmma", "property": "electric field gradients and quadrupole couplings", "method": {"name": "r²SCAN", "program": "our DFT code", "known_error": "In our tests on 74 crystals, 83 quadrupole couplings of various elements lay typically 10% from the measured ones, and within 25% four times in five, though small ones can be far off."}, "notes": ["The gradients are for atoms at rest. Vzz is the tensor's principal value of largest size. A coupling is the size of eQVzz/h, for the isotope's tabulated quadrupole moment Q (Stone, IAEA, INDC(NDS)-0833, 2021). A site's number counts its element's sites in the structure's order.", "Spin–orbit coupling is left out, which can move the gradients at and beside Sn. In our tests it moved some heavy elements' by next to nothing, and Bi's in Bi₂Se₃ by over half."], "caution": "Some of these results are doubtful; see the notes after them.", "values": {"sites": {"La": {"Vzz_1e21_V_per_m2": -4.87, "asymmetry": 0.17, "Vzz_axis": "along a", "isotope": "139La", "quadrupole_coupling_size_MHz": 24.2, "highest_NQR_line_MHz": 5.18}, "Ni1": {"Vzz_1e21_V_per_m2": 1.82, "asymmetry": 0.36, "isotope": "61Ni", "quadrupole_coupling_size_MHz": 7.13, "highest_NQR_line_MHz": 3.64}, "Ni2": {"Vzz_1e21_V_per_m2": 2.96, "asymmetry": 0.01, "isotope": "61Ni", "quadrupole_coupling_size_MHz": 11.6, "highest_NQR_line_MHz": 5.81}, "Sn": {"Vzz_1e21_V_per_m2": 2.77, "asymmetry": 0.22}}}, "structure": {"cell": {"a": 5.36, "b": 4.102, "c": 7.195}, "sites": [["La", "2e", 0.25, 0, 0.2804], ["Ni", "2b", 0, 0.5, 0], ["Ni", "2e", 0.25, 0, 0.905], ["Sn", "2f", 0.25, 0.5, 0.6873]], "relaxed_in": "r²SCAN", "starting_structure": "a calculated one from the Alexandria database"}, "ground_state": {"method": "r²SCAN", "program": "our DFT code", "energy_above_hull_meV_per_atom": 21, "magnetic_order": "none"}, "notes_on_the_results": {"notes": ["The gradient at Ni1 and Ni2 is less sure than the known error says. In our repeats of gradients over 0.3 × 10²¹ V/m² that passed our other checks, our DFT code's and VASP's sizes differed by over a quarter at 17 of 48 sites of Ni and 12 of 44 of Ir, against 4% of all others.", "At Ni1, Ni2 and Sn, a coarser mesh of k-points may change the gradient by up to a quarter, or by 0.04 × 10²¹ V/m² where it is small.", "The remaining notes are on the crystal's structure and ground state.", "Learned potentials relaxed some other structures of this formula and put them higher, and DFT didn't calculate them, so one may still be lower."]}, "run_times": {"this_property": ["Our DFT code, r²SCAN single point with electric field gradients, 2 runs (8 atoms): 18 s (1,188 k-points) and 36 s (2,464 k-points) on 16 vCPUs (AMD EPYC)."]}}